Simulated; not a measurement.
{"formula": "V6GaSi", "space_group": "Pm-3", "property": "optical response and colour of a metal", "method": {"name": "r²SCAN", "program": "dft", "known_error": "In our tests on 21 metals, its reflectance near 633 nm missed the measured one by 4 percentage points in the median, but by 19 to 28 in copper, TiN and AuAl₂, and in an earlier test by 38 in VN."}, "notes": ["The spectrum is that of independent particles, without local fields or spin–orbit coupling. The free electrons' damping isn't calculated, but taken as 0.1 eV. The transitions between bands are smeared by 0.1 eV, and their lifetimes, which would smooth peaks and dips, are left out.", "A reflectance is a flat surface's at normal incidence, and the colour is that of its mirror reflection in daylight. They and ε are means over polarisations. The film is free-standing and has that mean ε, and the sunlight is AM1.5G. The sphere is far smaller than the wavelength, and a value for a range is a mean over photon energy.", "These are the figures of the magnetic order that is given, and can change much with that order. The plasma energy and colour can be far off if the moments are false.", "The lowest plasmon is taken as the first energy at which ε₁ rises through zero with an ε₂ under 2, or under 5 if that zero is sharp. The strongest peak of energy loss can lie far higher. Over 8 eV ε₁ often grazes zero, so the plasmon can be many eV wide, and another zero could have counted. Its energy hasn't been tested against measurement."], "caution": "The crystal's structure or ground state is in some doubt; see the notes after the results.", "structure": {"cell": {"a": 4.716}, "sites": [["V", "6f", 0.2567, 0, 0.5], ["Ga", "1a", 0, 0, 0], ["Si", "1b", 0.5, 0.5, 0.5]], "relaxed_in": "r²SCAN", "starting_structure": "a calculated one from the Materials Project"}, "values": {"unscreened_plasma_energy_of_free_electrons_eV": 3.51, "lowest_plasmon_eV": 19.69, "interband_onset_eV": null, "reflectance_percent": {"450 nm": 57, "550 nm": 60, "633 nm": 60, "650 nm": 60}, "permittivity_at_633_nm": {"ε1": 0.28, "ε2": 30}, "interband_ε2": {"0.5 eV": 90, "0.75 eV": 50, "1 eV": 42, "1.25 eV": 40, "1.5 eV": 32, "2 eV": 30, "3 eV": 21, "5 eV": 9.1}, "colour_CIELAB": {"L*": 82, "a*": 0, "b*": 1, "C*": 1}, "sunlight_absorbed_by_an_opaque_piece_percent": 37, "daylight_through_a_10_nm_film_percent": 15, "absorption_of_a_small_sphere_in_water_um2_per_um3": {"400 to 700 nm": 11, "700 to 1350 nm": 4.0}, "mean_interband_ε2_from_800_to_2500_nm": 46}, "ground_state": {"method": "r²SCAN", "program": "dft", "energy_above_hull_meV_per_atom": 27, "magnetic_order": "ferromagnetic"}, "notes_on_the_results": {"notes": ["The mean ε₁ first rises through zero at 1.09 eV, but with an ε₂ of 41 that is too damped to count as a plasmon. The lowest zero that is sharp, or has little loss, is the plasmon at 19.69 eV.", "The mean ε₂ of the transitions between bands is already over 1 at 0.3 eV, the lowest energy that is looked at, so no onset is given. A clear window, in which it stays under 1 just above the plasmon, is looked for only where the plasmon lies under 5 eV.", "The absorption of a small sphere of it in water has no strong, clear peak between 0.5 and 5 eV, but rises to 57 μm² per μm³ by 5 eV. The sphere's plasmon needs ε₁ near −3.5 and a small ε₂.", "The remaining notes are on the crystal's structure and ground state.", "DFT often gives a metal weak moments that the real one lacks, so this one's may not be real."]}, "run_times": {"this_property": ["r²SCAN single point with independent-particle optics (8 atoms, 864 k-points, 115 bands, k·p interpolation between the k-points, spin-polarised): 70 s on 4 vCPUs (AMD EPYC)."]}}